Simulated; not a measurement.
{"property": "capture of carriers at a defect's level", "host": "β-Si₃N₄", "formula": "Si3N4", "space_group": "P6_3/m", "defect": "Tc on a site of Si", "symbol": "Tc_Si", "level": "(-3/-4)", "method": "Every value is calculated by DFT, and not measured, in our plane-wave PAW DFT code. Each is under its method's name: the screened hybrid HSE06; DD-r²SCAN, which is r²SCAN with a share of 1/ε∞ = 0.248 of unscreened exact exchange; the middle-range hybrid HISS; or plain r²SCAN, whose gap is too narrow. The cell has 168 sites, on r²SCAN's lattice, with one mean-value k-point and smooth cutoffs centred on 480 eV (HSE06 and HISS) and 510 eV (DD-r²SCAN and r²SCAN). Each charge's start came from a search of many sites, shapes and spins in r²SCAN and HSE06. HSE06 relaxed those starts. To find two states that a downhill path joins, one charge's structure is then given the other charge and relaxed. Each method relaxed both states at those spins, and followed each along the line through the minima, with closed shells kept unpolarised. Lower electronic states were searched for at both minima's structures, and not at the other points. The points take a looser SCF tolerance than the default, which moved a test's energy by under 0.2 meV. Where the carrier leaves its orbital on the defect, the difference of the two curves is extended as a straight line. Levels have Kumagai and Oba's correction (Phys. Rev. B 89, 195205), and count from that method's own band edges. The ions beyond the cell are added, as a second vibration that a point charge displaces, to the relaxation energies, Huang–Rhys factors, light, barriers and cross-sections. Cross-sections follow Alkauskas, Yan and Van de Walle (Phys. Rev. B 90, 075202), on each method's anharmonic curves. All take HSE06's electron–phonon coupling with the bands within 26 meV of the edge, uncorrected for the cell's charge, and a point charge's Sommerfeld factor at HSE06's harmonic mean mass. That analysis is by our own code. There is no spin–orbit coupling, dispersion term, vibrational entropy or narrowing of the gap by vibrations.", "lab_check": {"result": "This kind missed most of the marks that were set before it was compared with measurements. Only its levels passed. The figures are HSE06's, mostly for Si, Ge and GaN, and no gate oxide or silicon nitride was checked.", "levels": "Passed in HSE06 and DD-r²SCAN, and missed in the other two. 55 of 57 were found, and missed by 0.13 eV on average (10% of the gap), and by up to 0.67. DD-r²SCAN's missed by 0.13, HISS's by 0.18 and r²SCAN's by 0.28. Differences within a host missed by 0.14 eV, which is 90% of their mean size, though those over 0.2 eV had the right sign in 93% of pairs. The only three in oxides (Ga₂O₃ and ZnO) were all about 0.4 eV too shallow (34 to 71% of their depth). HSE06's gaps of GaN and AlN are 8% too narrow, and the other hybrids' 5 to 16% too wide. Oxides' gaps may be further off.", "relaxation_energies": "Missed. 20 were too large by 0.17 eV on average (53% of the measured mean), as an offset and not a factor, and the other hybrids' were larger still. In GaN about 0.07 eV of that comes from how the measured ones are defined. Changes within a host were good to 28%, and those over 0.1 eV had the right sign in 96% of pairs. Ten phonon energies were 37% too low, largely as they leave out the ions beyond the cell.", "light": "Missed. All 16 energies were too low, by 0.45 eV on average (17%; DD-r²SCAN's missed by 12% and HISS's by 11%) and by up to 1.3 in ZnO, though changes over 0.2 eV within a host all had the right sign. Ten widths in GaN were within 11% on average, but their order was unreliable.", "cross_sections": "Missed badly. 30 of 44 got a value. The 16 that release under three times their relaxation energy were off by a median factor of 10, and by up to 10⁵. The other 14 were off by a median factor of about 6,000, and by up to 10¹⁰ or more, nearly all too low, as were all 7 at attractive centres.", "barriers": "Missed. The cross-sections' own had a value for only 11, which missed by 0.02 eV on average, or as much as their size. Of the 16 classical barriers on the curves, 8 were under 0.1 eV, and the rest were 0.12 to 2.3 eV. So a high barrier or a small cross-section here doesn't show that the real capture is slow."}, "known_error": "A random sample, of 69 levels of 25 defects, was repeated in HSE06 in a cell about twice as large, at one k-point. In gaps over 2 eV the levels moved by 0.3% of the gap on average, the relaxation energies by 1.5% of their mean and the barriers by 5% of theirs. In narrower gaps those were 1.3%, 7% and 27%, the last mostly in a few cases. Cross-sections typically moved under twofold, but at worst by over 10⁵ (in Ge). By the later, fuller set of those repeats, about one in nine distances between the minima, and one in seven Huang–Rhys factors, moved by 10% or more. Searching 26 crossings in all coordinates changed their barriers by about 20% of their mean, and lowered 5 by over 0.1 eV. In a small cell, VASP's HSE06 repeated 172 sums of the two relaxation energies to 0.3% of their mean in the wider gaps, and to 0.5% in the narrower. In one more it ended in another electronic state, and was 55% higher. A barrier that rests on an extended curve is rough. Searching 47 defects again, with three times the random moves, found a state that was over 0.1 eV lower at 5 of their 154 stable charges (3%), all in oxides.", "definitions": "Q is the mass-weighted distance along the straight line from the higher charge's minimum (x = 0) to the lower's (x = 1). A charge's relaxation energy is its energy at the other's structure above its own minimum. Its phonon energy is from the cell's curvature along Q about that minimum, and its Huang–Rhys factor counts the phonons in its relaxation. A barrier on the curves is the least classical energy at which the two states meet, with the carrier at its band's edge. Tunnelling or a crossing off the line can make a real activation energy far lower, and a repulsive centre's field adds to it. Marcus's is (released − λ)²/4λ, for the mean relaxation energy λ, where the two are within twofold. A capture is inverted if it releases more than the final charge's relaxation energy. Light's energies are vertical ones, between the level and that band's edge. They're given where they lie in the gap and both charges keep the carrier on the defect, and don't show that it glows. A width is at half height, for a Gaussian. It takes one vibration along the line for all those in the cell, and so is narrower than they would give wherever soft and stiff ones both take part. A cross-section is for direct capture by many phonons alone, into one final structure, and is the coefficient over √(3kT/m), with the density-of-states mass. It leaves out capture through excited or hydrogen-like states, other vibrations, Auger capture and light, so a real one can be far larger. The carrier is taken to be in its band, though many oxides trap holes by themselves. A host's atom between the sites, with an empty site beside it, has sometimes just swung aside by about 1 Å, with its bonds whole. A small v is a vacancy.", "notes_with_values_in_HSE06_unless_they_name_another_method": ["Some of these results are doubtful; see the notes after them."], "band_gap_eV": {"HSE06": 5.77, "DD-r²SCAN": 6.95, "HISS": 6.62, "r²SCAN": 4.99}, "level_above_valence_band_eV": {"HSE06": 5.76, "DD-r²SCAN": 6.29, "HISS": 6.32, "r²SCAN": 5.11}, "distance_between_the_minima_u½Å": {"HSE06": 2.76, "DD-r²SCAN": 2.84, "HISS": 2.87, "r²SCAN": 2.72}, "longest_move_of_an_atom_Å": {"HSE06": 0.27, "DD-r²SCAN": 0.27, "HISS": 0.27, "r²SCAN": 0.27}, "part_of_each_relaxation_energy_from_ions_beyond_the_cell_eV": 0.21, "states": [{"charge": -3, "net_spin_μB": 0, "structure_in_HSE06": "One N lies between the sites, with 1 Tc at 1.63 Å, 3 Si at 2.37 to 2.69 Å and 6 N at 2.67 to 2.92 Å. One Tc lies 0.87 Å from a 4-fold site of Si, with 4 N at 1.63 to 2.40 Å and 2 Si at 2.31 to 2.34 Å. A 3-fold site of N is empty, 1.81 Å from the N and 1.02 Å from the Tc. Those two atoms are 1.63 Å apart.", "relaxation_energy_eV": {"HSE06": 1.22, "DD-r²SCAN": 1.29, "HISS": 1.33, "r²SCAN": 1.14}, "phonon_energy_meV": {"HSE06": 37, "DD-r²SCAN": 38, "HISS": 38, "r²SCAN": 37}, "Huang_Rhys_factor": {"HSE06": 29.0, "DD-r²SCAN": 30.0, "HISS": 31.0, "r²SCAN": 27.0}}, {"charge": -4, "net_spin_μB": 1, "structure_in_HSE06": "One N lies between the sites, with 1 Tc at 1.77 Å and 1 Si at 1.90 Å. One Tc lies 0.74 Å from a 4-fold site of Si, with 4 N at 1.77 to 2.28 Å and 2 Si at 2.24 to 2.31 Å. A 3-fold site of N is empty, 1.67 Å from the N and 1.04 Å from the Tc. Those two atoms are 1.77 Å apart.", "relaxation_energy_eV": {"HSE06": 0.96, "DD-r²SCAN": 1.03, "HISS": 1.1, "r²SCAN": 0.87}, "phonon_energy_meV": {"HSE06": 34, "DD-r²SCAN": 36, "HISS": 38, "r²SCAN": 32}, "Huang_Rhys_factor": {"HSE06": 24.0, "DD-r²SCAN": 25.0, "HISS": 25.0, "r²SCAN": 22.0}}], "electron_capture": {"reaction": "Tc_Si(-3) + e⁻ → Tc_Si(-4)", "centre": "repulsive", "energy_released_eV": {"HSE06": 0.01, "DD-r²SCAN": 0.66, "HISS": 0.31, "r²SCAN": -0.12}, "barrier_on_the_curves_eV": {"DD-r²SCAN": 0.05}, "Marcus's_barrier_eV": {"HSE06": 0.27, "DD-r²SCAN": 0.05, "HISS": 0.17, "r²SCAN": 0.31}, "absorbed_light_that_frees_the_carrier_eV": {"HSE06": 1.23, "DD-r²SCAN": 1.95, "HISS": 1.63, "r²SCAN": 1.02}, "doubts_on_the_cross_section": "A point charge overstates the repulsion of so heavy or weakly screened a carrier.", "direct_multiphonon_cross_section_at_300_K_cm²": {"HSE06": "under 1e-24", "DD-r²SCAN": 1.3e-22, "HISS": "under 1e-24", "r²SCAN": "under 1e-24"}, "in_HSE06": {"coupling_eV_per_u½Å": 0.017, "coupling_taken_at": "Tc_Si(-4)", "Sommerfeld_factor_at_300_K": 1.1e-07}}, "hole_capture": {"reaction": "Tc_Si(-4) + h⁺ → Tc_Si(-3)", "centre": "attractive", "energy_released_eV": {"HSE06": 5.76, "DD-r²SCAN": 6.29, "HISS": 6.32, "r²SCAN": 5.11}, "barrier_on_the_curves_eV": {"HSE06": "not found, as the level stops moving", "DD-r²SCAN": "not found, as the level stops moving", "HISS": "not found, as the level stops moving", "r²SCAN": "not found, as the level stops moving"}, "Marcus's_barrier_eV": {"HSE06": "over 2.5", "DD-r²SCAN": "over 2.5", "HISS": "over 2.5", "r²SCAN": "over 2.5"}, "emitted_light_eV": {"HSE06": 4.54, "DD-r²SCAN": 5.0, "HISS": 4.99, "r²SCAN": 3.97}, "its_width_at_0_K_eV": {"HSE06": 0.53, "DD-r²SCAN": 0.52, "HISS": 0.52, "r²SCAN": 0.51}, "no_cross_section": "The curves give none."}, "agreement_between_methods": {"the_level_lies": {"in the gap's upper half": "HSE06, DD-r²SCAN and HISS", "outside the gap": "r²SCAN"}, "the_electron's_capture_is": {"not inverted": "HSE06, DD-r²SCAN, HISS and r²SCAN"}, "the_hole's_capture_is": {"inverted": "HSE06, DD-r²SCAN, HISS and r²SCAN"}, "range_of_λ_among_the_hybrids_as_percent_of_its_mean": 10}, "atoms_in_HSE06": {"orbital_that_takes_the_carrier": "By Löwdin's projections at x = 0.5 and one k-point, which can make like atoms differ, it has 57% on Tc1 (mostly d) and 32% on N1 (mostly p), and 1% on the half of the atoms that is furthest from the defect.", "bonds_and_near_distances_that_change_most_Å_from_-3_to_-4": ["N1–Si2 2.370 → 1.896", "N1–Tc1 1.633 → 1.774", "N4–Tc1 2.397 → 2.276", "Si2–N5 1.747 → 1.863", "Si2–Tc1 2.313 → 2.240", "N6–Si3 1.747 → 1.788"], "columns": "atom | place at x = 0, in Å from the defect's middle | move to x = 1, in Å | moments at x = 0 and 1, in μB | Bader charges likewise", "nearest_atoms": ["Tc1 | 0.37 -0.30 0.48 | 0.19 -0.06 0.04 | 0.00 0.75 | 0.86 0.53", "N1 | -1.07 0.20 -0.09 | 0.16 0.21 -0.02 | 0.00 0.13 | -0.86 -1.33", "Si1 | 0.70 -0.94 -1.75 | 0.02 0.03 0.03 | 0.00 -0.01 | 2.28 2.18", "Si2 | 0.60 1.87 -0.26 | -0.15 -0.14 0.00 | 0.00 0.02 | 2.31 2.55", "N2 | 0.67 0.22 2.59 | 0.05 -0.01 0.05 | 0.00 0.01 | -2.25 -2.27", "N3 | -0.68 -2.18 1.06 | -0.03 0.06 0.01 | 0.00 0.01 | -2.26 -2.27", "N4 | 2.13 -1.85 0.97 | 0.04 -0.04 0.01 | 0.00 0.01 | -2.27 -2.27", "N5 | 2.18 2.60 -0.40 | -0.08 -0.02 -0.01 | 0.00 0.00 | -2.41 -2.40", "Si3 | 3.49 1.49 -0.39 | -0.09 -0.01 0.00 | 0.00 0.01 | 3.18 3.17", "N6 | 4.91 2.50 -0.40 | -0.05 0.00 0.00 | 0.00 0.00 | -2.40 -2.39"]}, "curves_in_HSE06": {"columns": "x | Q in u½Å | the cell's energy in eV above its own minimum, of Tc_Si(-3) | of Tc_Si(-4). Brackets mark a point that the curve leaves out, as one charge's electrons are changing their state there or before it, and a dash one that wasn't obtained.", "points": ["-1.40 | -3.86 | 2.593 | –", "-1.03 | -2.83 | 1.398 | (2.980)", "-0.68 | -1.87 | 0.605 | (2.096)", "-0.34 | -0.95 | 0.153 | 1.347", "0.00 | 0.00 | 0.000 | 0.757", "0.25 | 0.69 | 0.076 | 0.439", "0.50 | 1.38 | 0.289 | 0.207", "0.75 | 2.07 | 0.613 | 0.057", "1.00 | 2.76 | 1.010 | 0.000", "1.40 | 3.87 | 1.776 | 0.240", "1.61 | 4.43 | 2.341 | 0.668", "1.80 | 4.97 | 3.232 | 1.475", "1.98 | 5.45 | (4.495) | 2.681"]}, "host_crystal": {"primitive_cell_Å": ["0.0000 0.0000 -2.9061", "3.8027 -6.5865 0.0000", "-7.6055 0.0000 0.0000"], "supercell_matrix": [[0, 2, 1], [0, 1, -1], [-4, -1, 0]], "nearest_image_Å": 13.2, "means_over_directions_in_r²SCAN": {"optical_permittivity": 4.02, "static_permittivity": 7.75, "mean_longitudinal_optical_phonon_meV": 130}, "masses_of_one_band_and_valley_in_HSE06": {"electron": {"density_of_states": 0.71, "harmonic_mean": 0.47}, "hole": {"density_of_states": 1.0, "harmonic_mean": 0.96}}}, "notes_on_the_results": {"notes_with_values_in_HSE06_unless_they_name_another_method": ["Tc_Si(-3) is never the lowest charge (a negative U), by at least 0.32 eV: -2 and -5 are equal at 4.92 eV from the valence band's edge.", "This Tc_Si(-4) lies 0.85 eV above the lowest that was found at that charge, which has a net spin of 3 μB against this one's 1. The level between the two charges' lowest states is at 4.90 eV from the valence band's edge.", "Tc_Si(-4) is never the lowest charge (a negative U), by at least 0.31 eV: -2 and -5 are equal at 4.92 eV from the valence band's edge.", "One carrier changes the net spin by only 1 μB, so no single capture joins the two charges' lowest states.", "In HSE06, DD-r²SCAN, HISS and r²SCAN the charge correction of Tc_Si(-4) is large or fits poorly, so the level is less sure.", "In HSE06, DD-r²SCAN, HISS and r²SCAN the level stops moving along the line before it reaches the valence band. An excited state, which an extended curve may follow, or other motions could still take it there, so this doesn't show that holes are captured slowly.", "In r²SCAN the level lies outside the gap, so one of the two charges would give up its carrier to a band."]}, "run_times": ["HSE06 relaxation and search for lower electronic states in our DFT code, 4 runs (168 atoms): 23 to 34 s each on one H100.", "HSE06 in our DFT code: both charges' relaxations, the points of both curves, and the searches for lower electronic states (168 atoms): 176 s on one H100.", "HSE06 relaxation of the perfect supercell, and band edges in the primitive cell, in our DFT code (168 atoms): 27 s on one H200.", "HSE06 electron–phonon couplings with the band edges in our DFT code (168 atoms): 113 s on one H100.", "DD-r²SCAN in our DFT code: both charges' relaxations, the points of both curves, and the searches for lower electronic states (168 atoms): 238 s on one H100.", "DD-r²SCAN relaxation of the perfect supercell, and band edges in the primitive cell, in our DFT code (168 atoms): 17 s on one H200.", "HISS in our DFT code: both charges' relaxations, the points of both curves, and the searches for lower electronic states (168 atoms): 244 s on one H100.", "HISS relaxation of the perfect supercell, and band edges in the primitive cell, in our DFT code (168 atoms): 37 s on one H200.", "r²SCAN in our DFT code: both charges' relaxations, the points of both curves, and the searches for lower electronic states (168 atoms): 747 s on 32 vCPUs (Intel Xeon).", "r²SCAN relaxation of the perfect supercell, and band edges in the primitive cell, in our DFT code (168 atoms): 12 s on 32 vCPUs (AMD EPYC)."]}